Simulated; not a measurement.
{"material": "amorphous Zr₇₄La₂₀Y₆ oxide", "family": "amorphous high-κ oxides", "design": {"base": "Zr", "second": "Y", "second_percent": 6, "third": "La", "third_percent": 20, "fourth": null, "fourth_percent": 0, "nitrogen": 0}, "nominal_atomic_percent": {"La": 6.97, "O": 65.16, "Y": 2.09, "Zr": 25.78}, "method": "One cell of this glass, which learned potentials quenched from the melt and DFT then relaxed. One cell's values scatter about the glass's. Springs kept the hot anions from pairing. So fast a quench leaves more disorder than a real glass has, and the composition may really crystallise or unmix. VASP then calculated the cells in r²SCAN+rVV10 at one k-point, without spin. A cell counts as relaxed if no force is over 0.15 eV/Å. A learned potential proposes how the ions follow a strain or a field, and directions in which it slides are pinned. That can leave one cell's modulus a fifth too high. The moduli are Voigt's averages, an upper bound. Neighbours are counted within 1.32 times the cation's usual distance to its three nearest anions, and their means are over the cations. The mean bond length averages each kind of bond's median. The formation energy is from the elements' crystals and molecules, whose runs had their own cutoff and k-meshes, with no correction. The electrons' responses are plain r²SCAN's. The spectrum is of independent electrons on a finer mesh, with the empty bands raised by HSE06's shift. Tauc's line is fitted where α is 30,000 to 200,000 per cm, and no gap is given where it ends well below the cells' lowest transitions. The index is at 633 nm, from ε∞ in a finite field, with that spectrum's dispersion.", "check_against_measurements": {"summary": "Against measurements on dense films and bulk glasses of oxides and oxynitrides, this method's mean error, and its root-mean-square error in a change, were: density 1% low and 5% (45 cases); Young's modulus 18% low and 21% (29 cases); index 1% high and 3% (34 cases); dielectric constant κ 3% low and 37% (76 cases); Tauc gap 13% low and 23% (31 cases, and 1 with no value). Over amorphous materials of all sorts, they were 1% high and 2% for 50 bond lengths, and 1% high and 13% for 53 coordination numbers. No formation energy or thermal conductivity was compared.", "properties": {"density": {"bar": "met", "least_change_taken_as_resolved": "12%"}, "Young's modulus": {"bar": "missed, with an error in a change of 21% (23% among films), against a bar of 11% and 64% for predicting no change", "least_change_taken_as_resolved": "26%"}, "refractive index": {"bar": "missed, with an error in a change of 4.1% among films, against a bar of 3.5% and 19% for predicting no change", "least_change_taken_as_resolved": "7%"}, "dielectric constant κ": {"bar": "missed, with an error in a change of 37% (45% among films), against a bar of 15% and 90% for predicting no change", "least_change_taken_as_resolved": "57%"}, "Tauc gap": {"bar": "missed, with an error in a change of 23%, against a bar of 9% and 39% for predicting no change", "least_change_taken_as_resolved": "26%"}, "mean bond length": {"bar": "missed, with an error in a change of 2.7% among films, against a bar of 2% and 22% for predicting no change", "least_change_taken_as_resolved": "4%"}, "mean coordination number": {"bar": "missed, with an error in a change of 13% (15% among films), against a bar of 10% and 69% for predicting no change", "least_change_taken_as_resolved": "17%"}}}, "known_limit": "In the comparison with measurements, five of nine films with much La or Zr had a calculated κ of 1.6 to 1.8 times the measured one, though two of LaLuO₃ had a third too little. So a rise in κ that comes from adding either may not be real.", "atoms_in_the_cell": {"La": 7, "O": 64, "Y": 1, "Zr": 26}, "density_g_per_cm3": 5.479, "youngs_modulus_gpa": 108.927, "mean_coordination": 6.529, "mean_bond_length_angstrom": 2.211, "formation_energy_ev_per_atom": -3.698, "bulk_modulus_gpa": 107.342, "shear_modulus_gpa": 40.923, "failures": [], "structure_from_the_learned_potential": {"cubic_cell_side_angstrom": 11.061, "positions_angstrom": {"La": [[8.535, 3.871, 6.026], [5.037, 9.837, 2.908], [10.422, 2.649, 2.772], [6.589, 2.585, 2.832], [10.212, 10.922, 8.086], [3.767, 5.065, 2.772], [2.969, 1.729, 0.561]], "O": [[4.687, 2.856, 10.031], [4.13, 2.703, 2.327], [9.943, 0.484, 10.38], [10.078, 8.253, 7.673], [4.498, 9.104, 9.707], [8.306, 4.183, 3.491], [1.022, 6.747, 6.758], [9.898, 5.029, 8.156], [6.799, 1.029, 9.842], [9.164, 2.322, 8.49], [4.912, 0.282, 1.019], [8.265, 6.118, 0.844], [8.439, 2.111, 1.426], [5.792, 6.748, 10.445], [6.234, 9.094, 0.981], [10.691, 5.351, 2.212], [2.346, 0.589, 2.967], [10.357, 9.898, 4.823], [7.488, 10.447, 3.476], [3.57, 8.739, 7.18], [6.675, 5.445, 5.722], [2.024, 6.316, 1.555], [9.853, 7.694, 3.404], [5.786, 9.425, 5.291], [8.204, 10.352, 6.992], [7.413, 9.394, 9.655], [2.004, 5.973, 4.266], [9.136, 9.013, 1.072], [2.106, 10.682, 10.866], [8.282, 7.849, 5.835], [10.705, 6.391, 10.621], [0.515, 8.944, 9.641], [8.281, 7.034, 9.341], [1.07, 8.936, 2.226], [3.851, 6.119, 6.72], [5.809, 4.639, 1.672], [2.532, 7.425, 9.147], [3.207, 4.562, 0.032], [1.157, 3.158, 1.376], [1.086, 8.214, 4.676], [3.153, 9.541, 4.623], [1.243, 5.028, 9.406], [5.218, 0.756, 4.198], [2.025, 3.402, 4.221], [10.212, 3.621, 10.58], [1.553, 3.828, 7.217], [10.229, 5.812, 5.064], [3.846, 0.366, 8.482], [0.227, 1.69, 7.333], [6.519, 3.295, 7.352], [10.607, 0.033, 2.515], [10.558, 3.231, 5.031], [4.742, 3.655, 4.694], [1.834, 2.428, 9.44], [6.137, 7.683, 7.418], [3.897, 2.915, 7.485], [4.464, 7.141, 4.242], [4.779, 5.166, 8.77], [5.787, 0.556, 6.849], [7.431, 3.948, 10.259], [7.845, 1.884, 4.901], [1.512, 10.591, 7.752], [7.195, 7.263, 3.317], [2.875, 0.859, 5.756]], "Y": [[0.067, 10.043, 0.44]], "Zr": [[9.023, 5.301, 10.072], [8.704, 5.977, 2.829], [0.754, 6.976, 2.933], [7.171, 0.125, 5.419], [2.201, 1.497, 7.55], [7.607, 7.941, 0.088], [10.98, 3.318, 8.603], [5.067, 4.464, 6.466], [0.906, 4.585, 5.459], [10.361, 7.741, 5.69], [1.018, 4.928, 0.454], [4.21, 10.421, 6.267], [7.952, 8.438, 7.842], [1.197, 10.168, 3.799], [6.375, 7.357, 5.125], [3.031, 4.122, 9.062], [2.506, 9.628, 9.222], [8.585, 1.991, 10.464], [3.43, 1.976, 4.071], [4.59, 7.241, 8.657], [2.875, 7.519, 5.541], [5.556, 1.906, 8.402], [5.62, 4.725, 10.779], [5.759, 10.391, 10.567], [0.525, 7.035, 8.804], [9.219, 9.654, 3.031]]}}, "structure_relaxed_by_dft": {"cubic_cell_side_angstrom": 11.054, "positions_angstrom": {"La": [[8.524, 3.851, 6.048], [5.033, 9.831, 2.903], [10.412, 2.665, 2.79], [6.592, 2.574, 2.841], [10.22, 10.888, 8.083], [3.759, 5.058, 2.781], [2.964, 1.729, 0.565]], "O": [[4.672, 2.853, 10.026], [4.137, 2.698, 2.327], [9.937, 0.482, 10.356], [10.069, 8.236, 7.663], [4.475, 9.081, 9.707], [8.318, 4.166, 3.495], [1.016, 6.732, 6.733], [9.929, 5.043, 8.153], [6.795, 1.028, 9.849], [9.137, 2.361, 8.483], [4.906, 0.281, 1.025], [8.268, 6.118, 0.852], [8.437, 2.096, 1.43], [5.788, 6.74, 10.438], [6.215, 9.081, 0.977], [10.689, 5.35, 2.195], [2.343, 0.6, 2.964], [10.325, 9.885, 4.818], [7.469, 10.44, 3.468], [3.583, 8.736, 7.172], [6.676, 5.435, 5.709], [2.034, 6.329, 1.563], [9.846, 7.705, 3.376], [5.795, 9.411, 5.305], [8.211, 10.332, 6.994], [7.387, 9.379, 9.639], [2.013, 5.983, 4.263], [9.122, 9.016, 1.052], [2.1, 10.679, 10.843], [8.277, 7.837, 5.823], [10.699, 6.39, 10.619], [0.504, 8.945, 9.617], [8.283, 7.018, 9.329], [1.06, 8.937, 2.22], [3.843, 6.105, 6.702], [5.814, 4.645, 1.687], [2.515, 7.405, 9.119], [3.214, 4.577, 0.042], [1.156, 3.152, 1.37], [1.088, 8.228, 4.668], [3.154, 9.542, 4.625], [1.237, 5.012, 9.412], [5.203, 0.743, 4.227], [2.028, 3.423, 4.213], [10.202, 3.619, 10.586], [1.569, 3.816, 7.22], [10.248, 5.833, 4.989], [3.858, 0.359, 8.476], [0.224, 1.692, 7.352], [6.515, 3.292, 7.368], [10.603, 0.046, 2.514], [10.568, 3.24, 5.071], [4.744, 3.637, 4.701], [1.835, 2.424, 9.442], [6.135, 7.647, 7.405], [3.899, 2.909, 7.481], [4.462, 7.152, 4.22], [4.777, 5.162, 8.758], [5.799, 0.548, 6.851], [7.42, 3.944, 10.272], [7.839, 1.879, 4.918], [1.527, 10.578, 7.708], [7.199, 7.268, 3.31], [2.867, 0.878, 5.752]], "Y": [[0.068, 10.04, 0.427]], "Zr": [[9.011, 5.293, 10.084], [8.704, 5.971, 2.836], [0.754, 6.978, 2.935], [7.181, 0.103, 5.424], [2.2, 1.501, 7.555], [7.591, 7.933, 0.086], [10.981, 3.313, 8.621], [5.071, 4.46, 6.473], [0.92, 4.604, 5.471], [10.35, 7.752, 5.671], [1.024, 4.933, 0.463], [4.208, 10.43, 6.254], [7.944, 8.416, 7.834], [1.188, 10.175, 3.789], [6.364, 7.351, 5.117], [3.033, 4.125, 9.056], [2.491, 9.611, 9.199], [8.574, 1.99, 10.459], [3.427, 1.984, 4.073], [4.581, 7.244, 8.647], [2.874, 7.527, 5.534], [5.553, 1.89, 8.401], [5.599, 4.716, 10.785], [5.738, 10.38, 10.553], [0.504, 7.01, 8.785], [9.204, 9.658, 3.004]]}}, "run_times": ["melt and quench on the learned potential PET-MAD-S 1.6 (with VASP's single points, to correct its pressure), 6 runs (98 to 103 atoms): 6,699 to 10,271 s each on 4 vCPUs (AMD EPYC).", "r²SCAN+rVV10 relaxation in VASP, 6 runs (98 to 103 atoms): 350 to 1,281 s each on 16 vCPUs (AMD EPYC, Intel Xeon).", "r²SCAN response to a field in VASP, 4 runs (98 to 103 atoms): 2,946 to 7,998 s each on 16 vCPUs (AMD EPYC).", "r²SCAN+rVV10 force constants in VASP, 4 runs (98 to 103 atoms): 641 to 985 s each on 16 vCPUs (AMD EPYC, Intel Xeon).", "r²SCAN+rVV10 elastic constants in VASP, 6 runs (98 to 103 atoms): 965 to 1,739 s each on 16 vCPUs (AMD EPYC, Intel Xeon).", "HSE06 levels in VASP, 4 runs (98 to 103 atoms): 307 to 580 s each on 16 vCPUs (AMD EPYC, Intel Xeon).", "r²SCAN optical spectrum in VASP, 4 runs (98 to 103 atoms): 971 to 1,266 s each on 16 vCPUs (AMD EPYC, Intel Xeon)."]}